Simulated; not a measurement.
{"formula": "Zr5CuIn3", "space_group": "P-62m", "property": "Bader charges", "method": {"name": "r²SCAN, with Bader's analysis of the density", "program": "our DFT code", "known_error": "In our tests on over 100 crystals, our DFT code's and VASP's mean charges of an element differed by 0.01 e in the median, and by about 0.3 e at most, in perchlorates, where our DFT code's match a calculation with all the electrons."}, "notes": ["Sites are numbered by element in the order of the structure's list, and are given only where an element's atoms differ by 0.05 e or more.", "A Bader charge is not an oxidation state: in a salt it's usually smaller, and in an alloy it also counts how the atoms share the space.", "Our own script averages the atoms' charges, and gives any maximum of the density on a bond between two like atoms of a non-metal or metalloid to those atoms.", "Electrons between the atoms, as in an electride, count as an atom's unless the density has a maximum there."], "caution": "The crystal's structure or ground state is in some doubt; see the notes after the results.", "structure": {"cell": {"a": 8.688, "c": 5.911}, "sites": [["Zr", "3f", 0.257, 0, 0], ["Zr", "3g", 0.7291, 0, 0.5], ["Zr", "4h", "1/3", "2/3", 0.249], ["Cu", "2e", 0, 0, 0.2776], ["In", "3f", 0.6139, 0, 0], ["In", "3g", 0.38, 0, 0.5]], "relaxed_in": "r²SCAN", "starting_structure": "a calculated one from the Materials Project"}, "values": {"mean_charges_e": {"Zr": 1.12, "Cu": -1.16, "In": -1.49}, "charges_of_unlike_sites_e": {"Zr1": 1.3, "Zr2": 1.26, "Zr3": 0.89, "In1": -1.52, "In2": -1.46}, "mean_basin_volumes_Å3": {"Zr": 17.7, "Cu": 19.2, "In": 28.5}}, "ground_state": {"method": "r²SCAN", "program": "our DFT code", "energy_above_hull_meV_per_atom": 36, "magnetic_order": "antiferromagnetic"}, "notes_on_the_results": {"notes": ["The remaining notes are on the crystal's structure and ground state.", "The crystal's relaxation began in space group P6_3/mcm with 18 atoms in the primitive cell, and didn't keep that symmetry.", "Only some starts reach its moments, and DFT often gives such a metal moments that the real one lacks, so this one's may not be real."]}, "run_times": {"this_property": ["Our DFT code, r²SCAN single point with Bader charges (36 atoms, 180 k-points, spin-polarised): 2.5 min on 16 vCPUs (AMD EPYC)."]}}